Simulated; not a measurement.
{"formula": "Sc4O4Se3", "space_group": "Amm2", "property": "piezoelectric response", "method": {"name": "r²SCAN, from the Berry phases and stresses of strained cells, the Born charges and the vibrations at Γ, at 0 K", "program": "dft", "known_error": "In our tests of r²SCAN on three crystals like wurtzite, d₃₃ was 2 to 20% from the measured one, and a soft crystal's coefficients, or those whose electrons' and atoms' parts largely cancel, can be much further off."}, "values": {"largest_longitudinal_e_C_per_m2": null, "largest_longitudinal_d_pC_per_N": null, "largest_shear_d_pC_per_N": null, "size_of_hydrostatic_d_pC_per_N": null, "largest_longitudinal_g_mV_m_per_N": null, "largest_thickness_coupling_k2_percent": null, "largest_shear_thickness_coupling_k2_percent": null, "largest_clamped_film_e31f_C_per_m2": null, "largest_harvesting_figure_GPa": null, "e_C_per_m2": null, "d_pC_per_N": null}, "structure": {"cell": {"a": 8.048, "b": 3.58, "c": 11.667}, "sites": [["Sc", "2a", 0, 0, 0.0093], ["Sc", "2b", 0.5, 0, 0], ["Sc", "4c", 0.2411, 0, 0.3462], ["O", "2a", 0, 0, 0.4236], ["O", "2b", 0.5, 0, 0.4063], ["O", "4c", 0.246, 0, 0.9388], ["Se", "2a", 0, 0, 0.6968], ["Se", "4c", 0.3492, 0, 0.6712]], "relaxed_in": "r²SCAN", "starting_structure": "a calculated one, made by putting other elements into a structure from the Materials Project or the Crystallography Open Database and relaxing it with the learned potential PET-OMat"}, "ground_state": {"method": "r²SCAN", "program": "dft", "energy_above_hull_meV_per_atom": 49, "magnetic_order": "none"}, "notes_on_the_results": {"notes": ["No reliable coefficients were found. A vibration at Γ is imaginary, at 25i cm⁻¹, so in r²SCAN the crystal would distort, unless zero-point motion or heat holds it. The response to a strain is given only at a minimum. That vibration's kinetic energy is 96% Se. Moving the atoms along the vibration at 25i cm⁻¹ would lower the space group to Pm.", "The remaining notes are on the crystal's structure and ground state.", "At its size, the gap in r²SCAN is typically 20 to 40% too narrow, by our tests, and can be under half the real one."]}, "run_times": {"this_property": ["r²SCAN DFPT Γ-point phonons, permittivity and Born charges with their ground state (11 atoms, 144 k-points, 864-point k-mesh for the density and further k-points of its own for the field's response): 1.7 min on 16 vCPUs (AMD EPYC).", "r²SCAN DFPT Γ-point phonons with their ground state (11 atoms, 576 k-points): 7 s on one H100 GPU.", "Together these used 27 vCPU-minutes and 7 s of an H100."]}}